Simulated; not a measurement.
{"formula": "Ba2InZrO6", "space_group": "Fm-3m", "property": "magnetic ground state among collinear orders", "method": {"name": "r²SCAN", "program": "dft", "known_error": "On oxides and halides that come out as metals without a U in our tests, it told rightly whether a magnet has a net moment or is an antiferromagnet in 25 of 44, and gave moments to 32 of 38 that have no magnetic order. Its competing phases and elements may have used any of our builds. Put on one zero, their energies agreed within 0.13 meV per atom in nine of ten, but about one magnetic run in fifty ended in another state."}, "notes": ["The moments are spins alone, and a site's is that within a sphere whose radius is about 0.4 of its atom's shortest bond.", "r²SCAN can give a metal moments that are too large, or that the real one lacks, and can choose the wrong order."], "caution": "Some of these results are doubtful; see the notes after them.", "values": {"magnetic_order": "ferromagnetic", "kind_of_order_is_decided_in_this_method": true, "net_moment_μB_per_formula_unit": 1.0, "magnetisation_T": 0.077, "site_moments_μB": {"O": 0.17}, "spin_polarisation_at_fermi_level_percent": -99, "whole_band_gap_of_the_insulating_spin_eV": 5.55, "list_of_orders": [{"order": "parallel spins", "energy_meV_per_magnetic_atom": 0}, {"order": "no moments", "energy_meV_per_magnetic_atom": 8.5}]}, "structure": {"cell": {"a": 8.451}, "sites": [["Ba", "8c", 0.25, 0.25, 0.25], ["In", "4a", 0, 0, 0], ["Zr", "4b", 0.5, 0.5, 0.5], ["O", "24e", 0.2538, 0, 0]], "relaxed_in": "r²SCAN", "starting_structure": "a calculated one from the Materials Project"}, "ground_state": {"method": "r²SCAN", "program": "dft", "energy_above_hull_meV_per_atom": 67}, "notes_on_the_results": {"notes": ["By their coarse meshes of k-points, the list's energies can be several meV off.", "The polarisation is averaged over about 0.1 eV, and is negative since it favours the minority spin.", "This is the lowest state found from seven collinear starts. The list's distances and energies, per O, are from rougher runs with fewer k-points, on the structure relaxed from parallel spins. With the full k-points, and relaxed only where that promised a gain, the best other state lies 7.5 meV per O higher.", "It is a half-metal, with its gap in the majority spin. The crystal's carriers and moments are those of holes in its anions' p bands. A functional without exact exchange spreads such holes too far, and so can a hybrid on the same symmetric structure. A real crystal would probably trap them, on single anions or in bonds between two, and not be a magnetic metal."]}}